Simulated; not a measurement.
{"property": "formation energy and charge levels of a defect in a 2D semiconductor or insulator", "host": "monolayer WS₂ (2H) under 2% biaxial tension", "formula": "WS2", "defect": "an interstitial of Ti inside the layer", "symbol": "Ti_i", "series": ["Interstitials in monolayer WS₂ under 2% biaxial tension, with what is put in changing", "Ti_i in monolayer WS₂, with the biaxial strain changing"], "method": "Plane-wave PAW DFT in our DFT code, on a free-standing monolayer that repeats only in its plane, with no symmetry and no vibrations. r²SCAN+rVV10 made 100 rough relaxations in a cell of 48 sites at one k-point, from different sites, remade bonds, random moves and net spins, and from the lowest neutral shapes among 120 relaxations in a learned potential. The search had no starts from the learned potential PET-MAD. In 3,051 other cases its starts gave a neutral form over 0.1 eV (4% of a typical gap) below the other first starts' in 1.0%, and such a form of another defect in 2.4%. That test covered only neutral states. r²SCAN+rVV10 relaxed the lowest few at each charge in the main cell of 108 sites at Γ, and HSE06, which has no dispersion here, relaxed the lowest few of those, and each charge's shape at the next. r²SCAN+rVV10 also tried HSE06's lowest. rev-vdW-DF2 relaxed only r²SCAN+rVV10's lowest, or failing that HSE06's. Each of these three functionals has its own lattice, which is strained and held. Forces were brought under 0.025 eV/Å. The charges from −2 to +2 were tried. The screened hybrid is a single point on HSE06's structure. It is r²SCAN with a share of exact exchange that follows the sheet's calculated screening, from 6% at short range to 100% at long range. Spin–orbit coupling is only in the values that name it, which are single points with any moment along the normal. Each listed charge's lowest state in the main cell was tested by our DFT code's search for lower electronic states. A charged cell is corrected to a lone defect by our own form of the dielectric-slab correction (after Komsa and others, Phys. Rev. X 4, 031044), with r²SCAN+rVV10's static polarisabilities and the far atoms' potentials.", "lab_check_and_known_error": "This kind missed its lab check for levels, sites and ionisation energies, and passed it for the type of doping. The levels were measured by tunnelling in Mo and W dichalcogenides on substrates, while these sheets are free, and are themselves uncertain by 0.1 to 0.35 eV. With spin–orbit shifts added, HSE06's one-electron levels missed 21 measured depths by 0.30 eV on average (14% of the gap, against a mark of 10%), mostly by being shallower, and ordered 87% of clearly different pairs rightly. Its charge transition levels missed 12 by 0.29 eV (15%), the screened hybrid's by 0.27 (14%), and both ordered only 55% rightly. HSE06 had the measured type of doping in 24 of 26 cases, and the site, shape or spin in 10 of 14, some of them measured on thicker crystals, and two hosts' ionisation energies missed by 3% on average. Before doubtful measurements were set aside those were 25 of 29, 10 of 15 and, for three hosts, 6%. No formation energy was checked against a measurement. In r²SCAN+rVV10, and mostly in Mo and W dichalcogenides, a cell about twice as large moved formation energies and levels by 0.02 eV on average (under 1% of the mean energy or gap), though a shallow carrier's can move by 0.2. In that functional VASP repeated 49 formation energies to 0.02 eV on average (0.7% of their mean size), and 99 levels to under 0.01 eV (0.3% of the gap). In 59 cases from across this kind, a search with three times the starts found an HSE06 state that was over 0.1 eV lower (4% of a typical gap) at 10 of 195 charges, by up to 0.85 eV, though at none in a Mo or W dichalcogenide.", "definitions": "A defect counts as named while its guests stay near their sites and no other atom leaves its own by most of a bond. Other defects of the same atoms, such as swaps, weren't searched in full. Charge transition levels are thermodynamic, between the lowest shapes and spins found at each charge, and include the weakly screened energy of charging a sheet in vacuum. Of the band gaps, only the screened hybrid's and G₀W₀'s have that energy too, so a level just beyond another method's edge (a negative depth) can be inside a free sheet's gap. The screened hybrid's depths can be a few tenths of an eV too large, as its gap is mostly wider than G₀W₀'s and lacks spin–orbit coupling. A substrate or a dielectric would narrow the gap, and make donors and acceptors shallower. A carrier spreads over the cell if its mean weight on the outer half of the atoms is over 60% of that on all. A charge that is only such a carrier isn't counted, and a method that doesn't hold a charge has no value for its levels. A defect that is positive at mid-gap acts as a donor, and one that is negative as an acceptor, while a neutral one may still be a deep trap. There two charges are given where a level lies within 0.1 eV, and a neutral defect's spread carrier counts as given up. The screening length is 2π times the in-plane polarisability. One-electron levels are Kohn–Sham eigenvalues above that method's valence band, aligned by the far atoms with no charge correction. They're among the ten bands on either side of the last filled one, less those that spread over the cell. Without spin or spin–orbit coupling each holds two electrons. HSE06's solid reservoirs have r²SCAN+rVV10's cells, which are scaled to its own minimum unless they hold layers, chains or molecules. In a limit that is rich in one of the host's elements, the monolayer sets the other's, and no further compound is considered. A method in which the monolayer is unstable against its elements has no such limits. Heights count from the bent sheet, and nearest atoms are in Å from the defect's middle, with z along the normal. Moments are Hirshfeld's. A small v is a vacancy.", "notes": ["In HSE06 and r²SCAN+rVV10 neutral Ti_i is metastable, since the same atoms are lower as another defect, which is described at the end. No barrier between them was calculated, and no other neutral value is of that form.", "In HSE06 the level to the charge +2 lies well inside the valence band, and isn't listed.", "In HSE06 the level to the charge -2 lies well inside the conduction band, and isn't listed."], "host_values": {"lattice_constants_Å": {"HSE06": [3.222], "r²SCAN+rVV10": [3.233], "rev-vdW-DF2": [3.237]}, "bonds_in_HSE06_Å": {"W–S": [2.41]}, "band_gap_eV": {"HSE06": 1.87, "screened hybrid": 2.42, "r²SCAN+rVV10": 1.47, "rev-vdW-DF2": 1.45, "r²SCAN+rVV10 with spin–orbit coupling": 1.43}, "valence_band_from_the_vacuum_eV": {"HSE06": -6.02, "screened hybrid": -6.32, "r²SCAN+rVV10": -5.82, "rev-vdW-DF2": -5.87, "r²SCAN+rVV10 with spin–orbit coupling": -5.79}, "static_screening_length_in_r²SCAN+rVV10_Å": 39.2, "formation_energy_eV_per_formula_unit": {"HSE06": -2.7, "r²SCAN+rVV10": -2.51, "rev-vdW-DF2": -2.45}}, "formation_energy_when_neutral_eV": {"caution": "Some of these results are doubtful; see the notes after them.", "from hcp Ti": {"HSE06": 3.63, "r²SCAN+rVV10": 3.59, "rev-vdW-DF2": 3.68}, "notes_on_the_results": {"caution": ["At the charge 0 the same atoms were 1.5 eV lower as another defect, in HSE06, which isn't counted."]}}, "energy_released_as_the_free_neutral_atom_joins_the_sheet_eV": {"HSE06": 0.46, "r²SCAN+rVV10": 1.29, "rev-vdW-DF2": 1.72}, "charge_with_the_Fermi_level_at_mid_gap": {"HSE06": "0", "screened hybrid": "0", "r²SCAN+rVV10": "0", "rev-vdW-DF2": "0"}, "charges_stable_within_the_gap": {"HSE06": [1, 0, -1], "screened hybrid": [1, 0, -1]}, "charge_transition_levels": [{"transition": "(+1/0)", "caution": "Some of these results are doubtful; see the notes after them.", "from_the_vacuum_eV": {"HSE06": -5.72, "screened hybrid": -5.71, "r²SCAN+rVV10": -5.68, "rev-vdW-DF2": -5.76, "r²SCAN+rVV10 with spin–orbit coupling": -5.68}, "above_the_valence_band_eV": {"HSE06": 0.31, "screened hybrid": 0.61, "r²SCAN+rVV10": 0.13, "rev-vdW-DF2": 0.1, "r²SCAN+rVV10 with spin–orbit coupling": 0.12}, "below_the_conduction_band_eV": {"HSE06": 1.57, "screened hybrid": 1.81, "r²SCAN+rVV10": 1.34, "rev-vdW-DF2": 1.35, "r²SCAN+rVV10 with spin–orbit coupling": 1.31}, "notes_on_the_results": {"caution": ["At the charge 0 the same atoms were 1.5 eV lower as another defect, in HSE06, which isn't counted."]}}, {"transition": "(0/-1)", "caution": "Some of these results are doubtful; see the notes after them.", "from_the_vacuum_eV": {"HSE06": -4.5, "screened hybrid": -4.52, "r²SCAN+rVV10": -4.55, "rev-vdW-DF2": -4.72, "r²SCAN+rVV10 with spin–orbit coupling": -4.54}, "above_the_valence_band_eV": {"HSE06": 1.52, "screened hybrid": 1.8, "r²SCAN+rVV10": 1.26, "rev-vdW-DF2": 1.14, "r²SCAN+rVV10 with spin–orbit coupling": 1.25}, "below_the_conduction_band_eV": {"HSE06": 0.35, "screened hybrid": 0.62, "r²SCAN+rVV10": 0.21, "rev-vdW-DF2": 0.31, "r²SCAN+rVV10 with spin–orbit coupling": 0.18}, "notes_on_the_results": {"caution": ["At the charge 0 the same atoms were 1.5 eV lower as another defect, in HSE06, which isn't counted."]}}], "agreement_of_the_methods": "HSE06, r²SCAN+rVV10 and rev-vdW-DF2 agree on the sign of the formation energy from the elements, and span 0.09 eV, or 2% of the largest. HSE06, screened hybrid, r²SCAN+rVV10 and rev-vdW-DF2 agree on its charge at mid-gap. From the vacuum, the 4 functionals' (+1/0) levels span 0.08 eV, or 4% of HSE06's gap. From the vacuum, the 4 functionals' (0/-1) levels span 0.22 eV, or 12% of HSE06's gap.", "states": [{"charge": 1, "method": "HSE06", "net_spin_μB": 3, "structure": "One W lies 1.10 Å along the normal from a site of W, with 3 S at 2.28 Å, 1 Ti at 2.41 Å and 6 W at 3.48 Å. From it, that site's other neighbours are 3 S at 3.60 Å. One Ti lies 1.31 Å along the normal from a site of W, with 3 S at 2.28 Å and 7 W at 2.41 and 3.55 (×6) Å.", "largest_moments_μB": ["W 1.18", "W 0.20", "W 0.20", "W 0.20", "W 0.20", "W 0.20", "W 0.20"], "Bader_charges_e": ["W +0.89", "Ti +1.54"], "one_electron_levels_in_the_gap_eV": {"HSE06": ["0.17: up, filled, 61% on W, 37% on S", "0.83: down, empty, 60% on W, 37% on S", "1.28 (×2): down, empty, 56% on W, 25% on S, 19% on Ti"], "r²SCAN+rVV10 with spin–orbit coupling": ["0.11: filled", "0.16: filled", "0.50: empty", "0.75: empty", "0.78: empty"]}, "charge_correction_eV": 0.79, "nearest_atoms": ["W 0.00 0.00 -1.08", "Ti 0.00 0.00 1.33", "S 0.00 2.20 -1.67", "S 1.90 -1.10 -1.67", "S -1.91 -1.10 -1.67", "S 0.00 2.25 1.73", "S 1.95 -1.12 1.73", "S -1.95 -1.12 1.73", "W -3.30 -0.02 0.02", "W -1.67 -2.85 0.02", "W -1.64 2.87 0.02", "W 1.67 -2.85 0.02", "W 3.30 -0.02 0.02", "W 1.63 2.87 0.02"], "next_states_found": [{"higher_by_eV": {"HSE06": 0.1}, "net_spin_μB": 1, "structure": "One W lies 1.08 Å along the normal from a site of W, with 3 S at 2.28 Å, 1 Ti at 2.40 Å and 6 W at 3.47 Å. From it, that site's other neighbours are 3 S at 3.58 Å. One Ti lies 1.32 Å along the normal from a site of W, with 3 S at 2.28 Å and 7 W at 2.40 and 3.56 (×6) Å."}]}, {"charge": 0, "method": "HSE06", "net_spin_μB": 2, "structure": "One W lies 1.05 Å along the normal from a site of W, with 3 S at 2.28 Å, 1 Ti at 2.39 Å and 6 W at 3.46 Å. From it, that site's other neighbours are 3 S at 3.58 Å. One Ti lies 1.34 Å along the normal from a site of W, with 3 S at 2.28 Å and 7 W at 2.39 and 3.55 (×6) Å.", "largest_moments_μB": ["W 1.14", "Ti 0.10", "W 0.06", "W 0.06", "W 0.06", "W 0.06", "W 0.06"], "Bader_charges_e": ["W +0.93", "Ti +1.54"], "one_electron_levels_in_the_gap_eV": {"HSE06": ["0.17 (×2): up, filled, 67% on W, 28% on S", "0.42: up, filled, 60% on W, 37% on S", "0.51: down, filled, 60% on W, 37% on S", "1.47 (×2): down, empty, 56% on W, 26% on S, 18% on Ti"], "r²SCAN+rVV10 with spin–orbit coupling": ["0.13: filled", "0.29: filled", "0.39: filled", "0.46: filled", "0.95 (×2): empty"]}, "nearest_atoms": ["W 0.00 0.00 -1.03", "Ti 0.00 0.00 1.36", "S 0.00 2.18 -1.69", "S 1.89 -1.09 -1.69", "S -1.89 -1.09 -1.69", "S 0.00 2.25 1.76", "S 1.95 -1.12 1.76", "S -1.95 -1.12 1.76", "W -1.64 2.85 0.02", "W 1.64 2.85 0.02", "W -3.29 0.00 0.02", "W -1.65 -2.85 0.02", "W 1.65 -2.85 0.02", "W 3.29 -0.01 0.02"]}, {"charge": -1, "method": "HSE06", "net_spin_μB": 1, "structure": "One W lies 1.06 Å along the normal and 0.09 Å sideways from a site of W, with 3 S at 2.28 Å, 1 Ti at 2.31 Å and 6 W at 3.38 (×2), 3.49 (×2) and 3.51 (×2) Å. From it, that site's other neighbours are 3 S at 3.56 and 3.61 (×2) Å. One Ti lies 1.25 Å along the normal and 0.12 Å sideways from a site of W, with 3 S at 2.30 (×2) and 2.32 Å and 7 W at 2.31, 3.42 (×2), 3.55 (×2) and 3.60 (×2) Å.", "largest_moments_μB": ["W 0.60", "W 0.08", "W 0.08"], "Bader_charges_e": ["W +0.83", "Ti +1.47"], "one_electron_levels_in_the_gap_eV": {"HSE06": ["0.49: up, filled, 66% on W, 27% on S, 7% on Ti", "0.64: up, filled, 63% on W, 27% on S, 10% on Ti", "0.68: up, filled, 59% on W, 38% on S", "0.69: down, filled, 59% on W, 38% on S", "0.80: down, filled, 59% on W, 26% on S, 14% on Ti", "1.70: down, empty, 58% on W, 26% on S, 16% on Ti"], "r²SCAN+rVV10 with spin–orbit coupling": ["0.48: filled", "0.63 (×2): filled", "0.67: filled", "0.78: filled", "1.14: empty"]}, "charge_correction_eV": 0.74, "nearest_atoms": ["W -0.01 -0.01 -1.03", "Ti 0.01 0.01 1.27", "S -0.12 2.17 -1.70", "S 1.82 -1.19 -1.70", "S -1.92 -1.11 -1.66", "S -0.13 2.24 1.79", "S 1.88 -1.23 1.79", "S -1.96 -1.13 1.73", "W -3.37 -0.04 0.02", "W -1.72 -2.89 0.02", "W 3.19 -0.14 0.03", "W 1.47 2.84 0.03", "W -1.75 2.83 0.03", "W 1.57 -2.92 0.03", "S 3.09 1.78 1.52", "S 3.09 1.79 -1.47"]}], "lowest_neutral_shapes_of_the_search": [{"method": "r²SCAN+rVV10, roughly, in the small cell", "above_the_lowest_eV": 0.0, "net_spin_μB": 2, "structure": "One W lies 1.09 Å along the normal from a site of W, with 3 S at 2.27 Å, 1 Ti at 2.39 Å and 6 W at 3.46 (×4) and 3.47 (×2) Å. From it, that site's other neighbours are 3 S at 3.62 (×2) and 3.63 Å. One Ti lies 1.30 Å along the normal from a site of W, with 3 S at 2.28 Å and 7 W at 2.39, 3.52 (×3) and 3.54 (×3) Å."}, {"method": "r²SCAN+rVV10, roughly, in the small cell", "above_the_lowest_eV": 0.45, "net_spin_μB": 0, "structure": "One W lies 0.55 Å along the normal and 0.92 Å sideways from a site of W, with 6 S at 2.31 (×2), 2.58, 2.60 (×2) and 3.03 Å, 1 Ti at 2.40 Å and 4 W at 2.71 (×2) and 3.48 (×2) Å. From it, that site's other neighbours are 1 S at 4.49 Å. One Ti lies 1.23 Å along the normal and 0.59 Å sideways from a site of W, with 4 S at 2.23, 2.35 (×2) and 2.45 Å and 5 W at 2.40, 2.98, 3.00, 3.58 and 3.60 Å. The sheet bends by 0.2 Å across the cell."}, {"method": "r²SCAN+rVV10, roughly, in the small cell", "above_the_lowest_eV": 0.66, "net_spin_μB": 0, "structure": "One W lies in the sheet's middle plane, in a hollow, with 1 Ti at 2.35 Å, 6 S at 2.42 (×4) and 2.47 (×2) Å and 5 W at 2.43 (×2), 3.75 (×2) and 3.86 Å. One Ti lies 0.61 Å sideways from a site of W, with 6 S at 2.26 (×2), 2.73 (×2) and 2.87 (×2) Å and 5 W at 2.35, 2.76, 2.84, 3.24 and 3.43 Å. Of the host's atoms, these have drawn together: W–W from 3.23 to 2.83 Å, W–W from 3.23 to 2.84 Å, W–W from 3.23 to 2.86 Å and W–W from 3.23 to 2.87 Å."}, {"method": "r²SCAN+rVV10, roughly, in the small cell", "above_the_lowest_eV": 0.79, "net_spin_μB": 0, "structure": "One Ti lies in the sheet's middle plane, in a hollow, with 6 W at 2.34 (×3) and 3.77 (×3) Å and 6 S at 2.43 Å. Of the host's atoms, these have drawn together: W–W from 3.23 to 2.86 Å (×2) and W–W from 3.23 to 2.88 Å (×2)."}], "the_same_neutral_atoms_as_another_defect": {"lower_by_eV": {"HSE06": 1.51, "r²SCAN+rVV10": 1.42}, "method": "HSE06", "net_spin_μB": 0, "structure": "One S lies 1.35 Å outwards and 0.96 Å sideways from a site of S, with 1 Ti at 2.12 Å and 1 W at 2.80 Å. From it, that site's other neighbours are 2 W at 3.93 Å. One Ti lies 0.45 Å outwards and 0.95 Å sideways from a site of S, with 3 S at 2.12 and 2.50 (×2) Å and 4 W at 2.64 (×2), 3.25 and 3.45 Å."}, "run_times": ["r²SCAN+rVV10 single point in our DFT code (48 atoms): 14 s on 4 vCPUs (AMD EPYC).", "r²SCAN+rVV10 rough relaxations of the search, up to eight in turn, in our DFT code, 20 runs (49 atoms): 81 to 1,910 s each on 4 vCPUs (AMD EPYC 9755).", "relaxations with a learned potential, and not DFT (49 atoms): 11 s on one shared H100.", "r²SCAN+rVV10 single point in our DFT code, 7 runs (108 to 109 atoms): 24 to 156 s each on 16 vCPUs (AMD EPYC, AMD EPYC 9755, Intel Xeon 6975P-C).", "r²SCAN+rVV10 relaxation in our DFT code, 9 runs (109 atoms): 105 to 262 s each on 16 vCPUs (AMD EPYC 9755).", "HSE06 single point in our DFT code (108 atoms): 12 s on one H200.", "HSE06 relaxation in our DFT code, 11 runs (109 atoms): 11 to 32 s each on one H100.", "r²SCAN+rVV10 search for a lower electronic state in our DFT code, 7 runs (109 atoms): 357 to 2,452 s each on 16 vCPUs (AMD EPYC 9755, Intel Xeon 6975P-C).", "HSE06 search for a lower electronic state in our DFT code, 6 runs (109 atoms): 31 to 57 s each on one H100.", "screened hybrid single point in our DFT code (108 atoms): 218 s on 32 vCPUs (AMD EPYC).", "screened hybrid single point with a search for a lower electronic state in our DFT code, 5 runs (109 atoms): 48 to 95 s each on one H100.", "rev-vdW-DF2 single point in our DFT code (108 atoms): 20 s on 16 vCPUs (AMD EPYC).", "rev-vdW-DF2 relaxation with a search for a lower electronic state in our DFT code, 5 runs (109 atoms): 116 to 384 s each on 16 vCPUs (AMD EPYC 9755, Intel Xeon 6975P-C).", "r²SCAN+rVV10 spin–orbit single point in our DFT code (108 atoms): 127 s on 32 vCPUs (Intel Xeon).", "r²SCAN+rVV10 spin–orbit single point with a search for a lower electronic state in our DFT code, 5 runs (109 atoms): 19 to 68 s each on one H100."]}